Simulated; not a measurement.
{"formula": "Sr2Ag5Zn12", "space_group": "R-3m", "property": "optical response and colour of a metal", "method": {"name": "r²SCAN", "program": "dft", "known_error": "In our tests on 21 metals, its reflectance near 633 nm missed the measured one by 4 percentage points in the median, but by 19 to 28 in copper, TiN and AuAl₂, and in an earlier test by 38 in VN."}, "notes": ["The spectrum is that of independent particles, without local fields or spin–orbit coupling. The free electrons' damping isn't calculated, but taken as 0.1 eV. The transitions between bands are smeared by 0.1 eV, and their lifetimes, which would smooth peaks and dips, are left out.", "A reflectance is a flat surface's at normal incidence, and the colour is that of its mirror reflection in daylight. They and ε are means over polarisations. The film is free-standing and has that mean ε, and the sunlight is AM1.5G. The sphere is far smaller than the wavelength, and a value for a range is a mean over photon energy.", "r²SCAN puts the filled d bands of Ag too high, so any transitions from them begin too low, in a true metal by some tenths of an eV.", "The lowest plasmon is taken as the first energy at which ε₁ rises through zero with an ε₂ under 2, or under 5 if that zero is sharp. The strongest peak of energy loss can lie far higher. Over 8 eV ε₁ often grazes zero, so the plasmon can be many eV wide, and another zero could have counted. Its energy hasn't been tested against measurement."], "values": {"unscreened_plasma_energy_of_free_electrons_eV": 4.65, "least_unscreened_plasma_energy_over_polarisations_eV": 4.41, "polarisation_of_plasmon_and_onset": "along c", "lowest_plasmon_eV": 10.1, "interband_onset_eV": null, "reflectance_percent": {"450 nm": 68, "550 nm": 72, "633 nm": 77, "650 nm": 78}, "permittivity_at_633_nm": {"ε1": -17, "ε2": 13}, "interband_ε2": {"0.5 eV": 160, "0.75 eV": 85, "1 eV": 56, "1.25 eV": 36, "1.5 eV": 20, "2 eV": 12, "3 eV": 6.9, "5 eV": 4.3}, "plasmonic_quality_−ε1/ε2_at_633_nm": 1.3, "colour_CIELAB": {"L*": 88, "a*": 1, "b*": 3, "C*": 3}, "sunlight_absorbed_by_an_opaque_piece_percent": 22, "daylight_through_a_10_nm_film_percent": 28, "width_of_hyperbolic_range_eV": 0.0, "absorption_of_a_small_sphere_in_water_um2_per_um3": {"400 to 700 nm": 17, "700 to 1350 nm": 2.4}, "mean_interband_ε2_from_800_to_2500_nm": 63}, "structure": {"cell": {"a": 9.319, "c": 13.387}, "sites": [["Sr", "6c", 0, 0, 0.3417], ["Ag", "6c", 0, 0, 0.1024], ["Ag", "9d", 0.5, 0, 0.5], ["Zn", "18f", 0.2921, 0, 0], ["Zn", "18h", 0.1632, 0.8368, 0.4898]], "relaxed_in": "r²SCAN", "starting_structure": "a calculated one from the Alexandria database"}, "ground_state": {"method": "r²SCAN", "program": "dft", "energy_above_hull_meV_per_atom": 55, "magnetic_order": "none"}, "notes_on_the_results": {"notes": ["The free electrons' plasma energy is 4.65 eV (4.4 across c and 5.1 along c). The plasmon is given for light polarised along c, where the crystal conducts best. With the transitions between bands, the lowest plasmon lies at 10.10 eV, where that polarisation's ε₁ rises through zero and ε₂, with the free electrons' part, is 1.3.", "For light polarised along c, the ε₂ of the transitions between bands is already over 1 at 0.3 eV, the lowest energy that is looked at, so no onset is given. A clear window, in which it stays under 1 just above the plasmon, is looked for only where the plasmon lies under 5 eV.", "At 633 nm, depending on the polarisation, it reflects 76% across c and 79% along c, a contrast of 2 points by the unrounded values.", "The absorption of a small sphere of it in water has no strong, clear peak between 0.5 and 5 eV, but rises to 122 μm² per μm³ by 5 eV. The sphere's plasmon needs ε₁ near −3.5 and a small ε₂."]}, "run_times": {"this_property": ["r²SCAN single point with independent-particle optics (19 atoms, 200 k-points, 241 bands, k·p interpolation between the k-points): 6.0 min on 4 vCPUs (Intel Xeon)."]}}